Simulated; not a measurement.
{"formula": "YRh4ZnIn2", "space_group": "P4/mmm", "property": "surface energy and work function", "of": {"face": "(1 0 1)", "terminations": ["Rh, with YZn at 0.86 Å beneath it as cut", "Rh, with 2 In at 0.86 Å beneath it as cut"]}, "method": {"name": "r²SCAN on a slab", "program": "dft", "known_error": "In our r²SCAN tests, work functions were 0.2 eV too low on average and up to 0.7 (37 faces of 16 crystals), and five elements' mean surface energies within 21% of measurement; compounds' are untested."}, "notes": ["The surface stress is rough: in our test on one face of a metal, it went from 0.8 to 1.9 N/m with the mesh and the thickness.", "The cut parts a slightly buckled plane of atoms, and a face that ends in the whole plane can have very different values.", "The slab's two sides differ, so its energy and stress are their means, and any pair of numbers is in the order of the terminations.", "The slab is bare and stoichiometric. A learned potential (PET-OMat) chose its cut and starting positions, from which r²SCAN relaxed it, with its middle held. A reconstruction may have been missed, and no other thickness was tried."], "values": {"mean_surface_energy_J_per_m2": 1.83, "work_function_eV": [3.53, 4.57], "mean_tensile_surface_stress_averaged_over_directions_N_per_m": 2.0, "outer_atoms_move_out_from_slab_middle_A": [{"Rh": -0.25}, {"Rh": -0.42}]}, "structure": {"cell": {"a": 4.506, "c": 6.458}, "sites": [["Y", "1a", 0, 0, 0], ["Rh", "4i", 0, 0.5, 0.2682], ["Zn", "1d", 0.5, 0.5, 0.5], ["In", "1b", 0, 0, 0.5], ["In", "1c", 0.5, 0.5, 0]], "relaxed_in": "r²SCAN", "starting_structure": "a calculated one from the Open Quantum Materials Database", "slab": {"atoms": 24, "thickness_A": 11.1, "surface_cell": {"a": 4.51, "b": 7.87, "gamma": 90.0}}}, "ground_state": {"method": "r²SCAN", "program": "dft", "energy_above_hull_meV_per_atom": 0, "magnetic_order": "none"}, "notes_on_the_results": {"notes": ["The cut breaks 16.9 Rh–In (2.71 to 2.84 Å), 11.3 Rh–Rh (3.19 Å), 11.3 Y–Rh (2.84 Å), 8.5 Y–In (3.19 to 3.23 Å), 8.5 Zn–In (3.19 to 3.23 Å) and 5.6 Rh–Zn (2.71 Å) bonds per nm², for the two new faces together.", "Another cut of this face gives 1.79 J/m²."]}, "run_times": {"this_property": ["The learned potential PET-OMat, first guess at the structure, which DFT may not use (8 atoms): 10 s on 4 vCPUs (AMD EPYC).", "The learned potential PET-OMat, screening and relaxations of candidate slabs, 3 runs (at most 112 atoms): from 34 s (1 face) to 2.7 min (13 faces) on 16 vCPUs (AMD EPYC), summing to 4.0 min.", "r²SCAN relaxation in a fixed cell, 6 runs (cell with vacuum): from 26 s (24 atoms, 48 k-points, 4 steps) to 71 s (48 atoms, 20 k-points, 5 steps) on 16 vCPUs, summing to 4.2 min.", "r²SCAN single point, 8 runs: from 16 s (16 atoms, 891 k-points) to 2.5 min (48 atoms, 42 k-points, cell with vacuum) on 16 vCPUs, summing to 6.6 min.", "r²SCAN single point, 4 runs: from 32 s (8 atoms, 1,620 k-points) to 79 s (8 atoms, 1,512 k-points) on 4 vCPUs (Intel Xeon), summing to 3.1 min.", "Together these used 4.2 vCPU-hours.", "These runs were for 6 cuts of its faces together."]}}